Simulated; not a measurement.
{"formula": "Ba4GeP4", "space_group": "P-43n", "property": "spin–orbit splittings at the band edges", "method": {"name": "r²SCAN with spin–orbit coupling", "program": "dft", "known_error": "In our tests on 11 semiconductors with no atom heavier than tellurium, r²SCAN's split-off energies were typically 5% under the measured ones (in Carrier and Wei, arXiv:cond-mat/0403409), while its gaps are usually too narrow, and its spin splittings have had only one test against measurement (Sakano et al., arXiv:1205.3005)."}, "notes": ["The bands, and so the gap, were made self-consistent with spin–orbit coupling, with no atom moved.", "The remaining notes are on the crystal's structure and ground state.", "The gap in r²SCAN+rVV10 is typically 20 to 30% too narrow, by our tests."], "values": {"r²SCAN_gap_without_the_coupling_eV": 1.28, "r²SCAN_gap_with_the_coupling_eV": 1.26, "valence_top_at": "Γ", "conduction_bottom_at": "Γ", "valence_spin_splitting_meV": 0, "valence_spin_splitting_coefficient_α_eV_Å": "under 0.05", "conduction_spin_splitting_meV": 0, "conduction_spin_splitting_coefficient_α_eV_Å": "under 0.05"}, "structure": {"cell": {"a": 13.096}, "sites": [["Ba", "8e", 0.1451, 0.1451, 0.1451], ["Ba", "24i", 0.0949, 0.3549, 0.8675], ["Ge", "2a", 0, 0, 0], ["Ge", "6c", 0.25, 0.5, 0], ["P", "8e", 0.3956, 0.3956, 0.3956], ["P", "24i", 0.1035, 0.3489, 0.6119]], "relaxed_in": "r²SCAN+rVV10", "starting_structure": "a calculated one from the Materials Project"}, "ground_state": {"method": "r²SCAN+rVV10", "program": "dft", "energy_above_hull_meV_per_atom": 0, "magnetic_order": "none"}, "notes_on_the_results": {"notes": ["Without the coupling, neither edge is a threefold level that lies clear of the other bands, so no split-off energy is given.", "Spins at the valence edge: the band's two branches lie within 1 meV of each other. Near Γ they have no splitting that is linear in k, or one with a coefficient under 0.05 eV Å.", "Spins at the conduction edge: the band's two branches lie within 1 meV of each other. Near Γ they have no splitting that is linear in k, or one with a coefficient under 0.05 eV Å."]}, "run_times": {"this_property": ["r²SCAN single point (72 atoms, 4 k-points): 43 s on 4 vCPUs (AMD EPYC).", "r²SCAN single point (72 atoms, 3×3×3 k-mesh): 35 s on 16 vCPUs (AMD EPYC).", "r²SCAN single point with band energies, 2 runs (72 atoms, 4 k-points): 38 s (bands at 7 k-points) and 3.6 min (bands at 15 k-points) on 16 vCPUs.", "r²SCAN+SOC single point with band energies (72 atoms, 4 k-points, with a search for the band edges over many further k-points): 14 min on 16 vCPUs (AMD EPYC).", "Together these used 5.1 vCPU-hours."]}}